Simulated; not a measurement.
{"formula": "BaBiO2(NO3)", "space_group": "Cm", "property": "large polarons", "method": {"name": "r²SCAN, by Fröhlich's model and Feynman's solution of it, from the band masses, the Born charges and the vibrations at Γ", "program": "dft", "known_error": "In our tests on six simple semiconductors and halides, the electrons' coupling lay within 20% of the value that follows from measurements in five (listed by Devreese, arXiv:cond-mat/0004497) and was half of it in CuCl (whose measured phonon we took from memory), and holes, edges of d or f bands and compounds of Pb, Bi or Po weren't tested."}, "notes": ["Spin–orbit coupling is left out. Where an edge is made of the levels of Bi, other than s levels, it can change that carrier's mass severalfold, and the other values change with the mass.", "Masses are in electron masses, at the polar phonons' energy from each band edge, and α is the Fröhlich coupling. The model leaves out short-range forces, which can trap a carrier whatever its α.", "Here k is in the reciprocal vectors of the cell that is given."], "caution": "Some of these results are doubtful; see the notes after them.", "structure": {"cell": {"a": 5.741, "b": 15.435, "c": 6.007, "beta": 89.42}, "sites": [["Ba", "4b", 0, 0.1521, 0], ["Bi", "4b", 0.0066, 0.3138, 0.4985], ["N", "2a", 0.0237, 0, 0.5332], ["N", "2a", 0.5406, 0, 0.0296], ["O", "2a", -0.0719, 0, 0.7236], ["O", "2a", 0.7212, 0, 0.1454], ["O", "4b", 0.071, 0.0705, 0.4418], ["O", "4b", 0.2577, 0.2503, 0.7216], ["O", "4b", 0.2558, 0.2486, 0.2758], ["O", "4b", 0.4527, 0.0707, -0.0281]], "relaxed_in": "r²SCAN", "starting_structure": "a calculated one from the Materials Project"}, "values": {"electron_frohlich_coupling": null, "electron_polaron_binding_meV": null, "electron_polaron_mass_m_e": null, "hole_frohlich_coupling": null, "hole_polaron_binding_meV": null, "hole_polaron_mass_m_e": null, "mean_longitudinal_polar_phonon_meV": null}, "ground_state": {"method": "r²SCAN", "program": "dft", "energy_above_hull_meV_per_atom": 0, "magnetic_order": "none"}, "notes_on_the_results": {"notes": ["A polar vibration is so soft that the coupling depends on small errors in the forces. The lowest polar one lies at 15 cm⁻¹, and its kinetic energy is 91% O. Adding (2.5 meV)² to the square of each vibration's energy changes the coupling by more than our limit of 8%.", "ε∞ is 3.38 and ε₀ is too large to be sure of, and 1/ε∞ − 1/ε₀, as a mean over directions, is 0.217. The longitudinal polar modes that screen most lie between 5 and 70 meV. One mean stands for them only roughly. Of all this, only ε∞ counts as a value.", "Electrons, at Γ: the conductivity mass is 3.5, and α uses ⟨√m⟩² = 4.3. Summed over the polar modes, α is 10.42, and with a mean phonon of 32 meV the length √(ħ/2mω) is 5.2 Å. The polaron is bound by 467 meV, and its mass is 3300. With the band's anisotropy, the coupling is taken to add to the polaron's mass as α = 15.58 would in a round band. By direction and band, the masses run from about 1.6 to 16 or more, so one mass stands for them only roughly. The polaron's binding and mass are unsure, since so strongly coupled a carrier may well trap itself and hop, which a large polaron's model doesn't describe. Another valley at the zone-boundary point k = (0, 1, 0.5), 0.08 eV further from the gap, is left out. None of these numbers for the electrons counts as a value, since they rest on that soft vibration.", "Holes, at the zone-boundary point k = (0, 0, 0.5): the conductivity mass is 2.4, and α uses ⟨√m⟩² = 2.4. Summed over the polar modes, α is 8.40, and with a mean phonon of 30 meV the length √(ħ/2mω) is 7.3 Å. The polaron is bound by 308 meV, and its mass is 100. The polaron's binding and mass are unsure, since so strongly coupled a carrier may well trap itself and hop, which a large polaron's model doesn't describe. None of these numbers for the holes counts as a value, since they rest on that soft vibration.", "The lowest vibration at Γ, at 15 cm⁻¹, is too near zero to tell whether the crystal would distort.", "The stiffness against its softest strain is too small, or too uncertain, to tell whether the structure is mechanically stable.", "The remaining notes are on the crystal's structure and ground state.", "The crystal's relaxation moved far from the starting structure.", "Without spin–orbit coupling, a wide gap in r²SCAN of an oxide of Bi is typically within about 10% of the measured edge of absorption."]}, "run_times": {"this_property": ["r²SCAN DFPT Γ-point phonons, permittivity and Born charges with their ground state (16 atoms, 60 k-points, further k-points of its own for the field's response): 72 s on 16 vCPUs (Intel Xeon).", "r²SCAN single point with band energies, 2 runs (16 atoms, 36 k-points, bands at 105 k-points): 10 to 22 s each on 16 vCPUs.", "r²SCAN single point with band energies, 3 runs (16 atoms, 36 k-points, bands at 15 k-points): 39 to 42 s each on 4 vCPUs (Intel Xeon), summing to 2.0 min.", "Together these used 36 vCPU-minutes."]}}